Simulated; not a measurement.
{"formula": "NaBeCl3", "space_group": "P-1", "property": "spin–orbit splittings at the band edges", "method": {"name": "r²SCAN with spin–orbit coupling", "program": "dft", "known_error": "In our tests on 11 semiconductors with no atom heavier than tellurium, r²SCAN's split-off energies were typically 5% under the measured ones (in Carrier and Wei, arXiv:cond-mat/0403409), while its gaps are usually too narrow, and its spin splittings have had only one test against measurement (Sakano et al., arXiv:1205.3005)."}, "notes": ["The bands, and so the gap, were made self-consistent with spin–orbit coupling, with no atom moved.", "The crystal has an inversion, which with time reversal keeps every level twofold, so no band's spins are split.", "Coordinates of k are in the reciprocal axes of the conventional cell.", "The remaining notes are on the crystal's structure and ground state.", "The gap of a halide in r²SCAN+rVV10 is typically 25 to 35% too narrow, by our tests."], "values": {"r²SCAN_gap_without_the_coupling_eV": 6.42, "r²SCAN_gap_with_the_coupling_eV": 6.42, "valence_top_at": "near k = (0, 0.33, −0.33)", "conduction_bottom_at": "Γ", "valence_spin_splitting_meV": 0, "valence_spin_splitting_coefficient_α_eV_Å": 0, "conduction_spin_splitting_meV": 0, "conduction_spin_splitting_coefficient_α_eV_Å": 0}, "structure": {"cell": {"a": 6.581, "b": 6.63, "c": 6.907, "alpha": 67.94, "beta": 61.09, "gamma": 61.88}, "sites": [["Na", "2i", 0.0595, 0.246, 0.2456], ["Be", "2i", 0.2933, 0.1421, 0.6409], ["Cl", "2i", 0.048, 0.8187, 0.3016], ["Cl", "2i", 0.3091, 0.3312, 0.7925], ["Cl", "2i", 0.4912, 0.2064, 0.2926]], "relaxed_in": "r²SCAN+rVV10", "starting_structure": "a calculated one from the Alexandria database"}, "ground_state": {"method": "r²SCAN+rVV10", "program": "dft", "energy_above_hull_meV_per_atom": 26, "magnetic_order": "none"}, "notes_on_the_results": {"notes": ["Without the coupling, neither edge is a threefold level that lies clear of the other bands, so no split-off energy is given."]}, "run_times": {"this_property": ["r²SCAN single point (10 atoms, 48 k-points): 12 s on 4 vCPUs (Intel Xeon).", "r²SCAN single point (10 atoms, 210 k-points): 8 s on 16 vCPUs (Intel Xeon).", "r²SCAN single point with band energies (10 atoms, 48 k-points, bands at 176 k-points): 11 s on 16 vCPUs (Intel Xeon).", "r²SCAN single point with band energies (10 atoms, 48 k-points, bands at 22 k-points): 12 s on 4 vCPUs (Intel Xeon).", "r²SCAN+SOC single point with band energies (10 atoms, 48 k-points, with a search for the band edges over many further k-points): 10 s on 16 vCPUs (Intel Xeon).", "Together these used 9.3 vCPU-minutes."]}}